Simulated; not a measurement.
{"formula": "KAlSi3O8", "space_group": "P-1", "property": "Seebeck coefficient against doping and temperature", "of": {"carriers": "electrons"}, "method": {"name": "Boltzmann equation at a constant relaxation time, on HSE06's bands with spin–orbit coupling, as our own script fitted them to its levels and r²SCAN's", "program": "The DFT code and BoltzTraP2 26.3.1", "known_error": "In our only tests with gaps over 1 eV in r²SCAN, on three oxides and TiCoSb, whose gaps reach 2.2 eV, it fell short of all 14 measured coefficients, typically by a third."}, "notes": ["BoltzTraP2 interpolated the bands from 151 k-points that symmetry leaves distinct, and misses further points near the edges by about 1 meV.", "Each mass is that of one parabolic band with as many electrons and the same conductivity or Seebeck coefficient.", "The values without an axis are for grains of all orientations side by side. In so low a symmetry the axes are the conductivity's principal ones, which are found anew at each doping and temperature.", "While one sign of carrier conducts, the coefficient depends on how the relaxation time changes with energy, and not on its length. The second set of values has scattering in proportion to the density of states, which in doped crystals missed measurements by more, nearly always falling short, and sometimes had the wrong sign.", "The highest power factor is sought among the dopings of 10¹⁷ to 10²¹ per cm³ that give the coefficient the carriers' own sign, and leave the Fermi level within 0.5 eV of the gap.", "Doping only moves the Fermi level in the static crystal's bands, which is crude at 10²¹ per cm³. Phonon drag and polarons are left out, and whether the crystal can be so doped or so heated isn't calculated.", "The remaining notes are on the crystal's structure and ground state.", "The gap in r²SCAN is typically 20 to 30% too narrow, by our tests."], "caution": "Some of these results are doubtful; see the notes after them.", "structure": {"cell": {"a": 7.244, "b": 7.635, "c": 7.938, "alpha": 113.02, "beta": 104.31, "gamma": 103.66}, "sites": [["K", "2i", 0.135, 0.2891, 0.2728], ["Al", "2i", 0.2171, 0.823, 0.1981], ["Si", "2i", 0.2325, 0.1901, 0.8303], ["Si", "2i", 0.3398, 0.5905, 0.8313], ["Si", "2i", 0.3507, 0.8196, 0.5912], ["O", "2i", 0.0174, 0.144, 0.8558], ["O", "2i", 0.2204, 0.6742, 0.9687], ["O", "2i", 0.241, 0.9744, 0.6901], ["O", "2i", 0.2511, 0.715, 0.3547], ["O", "2i", 0.2703, 0.3421, 0.7342], ["O", "2i", 0.2848, 0.6292, 0.6407], ["O", "2i", 0.4048, 0.069, 0.314], ["O", "2i", 0.4119, 0.3016, 0.0508]], "relaxed_in": "r²SCAN", "starting_structure": "a calculated one from the Materials Project"}, "values": {"net_doping_per_cm3": [1e+18, 1e+19, 1e+20, 1e+21], "seebeck_coefficient_microvolt_per_K": {"300 K": [-405, -214, -69, null], "600 K": [-495, -299, -124, null], "900 K": [-547, -350, -166, null]}, "seebeck_coefficient_with_scattering_by_density_of_states_microvolt_per_K": {"300 K": [-356, -171, -46, null], "600 K": [-447, -254, -90, null], "900 K": [-500, -304, -125, null]}, "seebeck_coefficient_by_axis_microvolt_per_K": {"best conducting": {"300 K": [-404, -214, -69, null], "600 K": [-495, -299, -124, null], "900 K": [-548, -351, -166, null]}, "second": {"300 K": [-405, -214, -69, null], "600 K": [-495, -299, -124, null], "900 K": [-548, -351, -166, null]}, "third": {"300 K": [-405, -214, -69, null], "600 K": [-494, -299, -124, null], "900 K": [-547, -350, -166, null]}}, "conductivity_over_relaxation_time_1e18_per_ohm_m_s": {"300 K": [0.056, 0.55, 5.4, null], "600 K": [0.055, 0.55, 5.4, null], "900 K": [0.054, 0.54, 5.3, null]}, "conductivity_over_relaxation_time_by_axis_1e18_per_ohm_m_s": {"best conducting": {"300 K": [0.056, 0.55, 5.5, null], "600 K": [0.055, 0.55, 5.4, null], "900 K": [0.054, 0.54, 5.3, null]}, "second": {"300 K": [0.056, 0.55, 5.4, null], "600 K": [0.055, 0.55, 5.4, null], "900 K": [0.054, 0.54, 5.3, null]}, "third": {"300 K": [0.055, 0.55, 5.4, null], "600 K": [0.054, 0.54, 5.3, null], "900 K": [0.053, 0.53, 5.2, null]}}, "fermi_level_above_the_conduction_band_bottom_eV": {"300 K": [-0.06, 0.01, 0.15, null], "600 K": [-0.17, -0.04, 0.14, null], "900 K": [-0.3, -0.12, 0.11, null]}, "conductivity_mass_in_electron_masses": {"300 K": [0.51, 0.51, 0.52, null], "600 K": [0.52, 0.52, 0.53, null], "900 K": [0.53, 0.53, 0.53, null]}, "seebeck_mass_in_electron_masses": {"300 K": [0.5, 0.5, 0.51, null], "600 K": [0.5, 0.51, 0.51, null], "900 K": [0.51, 0.51, 0.51, null]}, "highest_power_factor_over_relaxation_time_1e10_W_per_m_K2_s": {"300 K": 3.0, "600 K": 8.3, "900 K": 15}, "doping_at_that_power_factor_per_cm3": {"300 K": 3e+19, "600 K": 8e+19, "900 K": 2e+20}, "seebeck_coefficient_at_that_power_factor_microvolt_per_K": {"300 K": -128, "600 K": -136, "900 K": -134}, "gap_of_these_bands_eV": 6.83}, "ground_state": {"method": "r²SCAN", "program": "dft", "energy_above_hull_meV_per_atom": 0, "magnetic_order": "none"}, "notes_on_the_results": {"notes": ["The bands are r²SCAN's, corrected by a fit to HSE06's own levels at 40 k-points. Near the edges the fit misses a point that is left out of it by about 1 meV, on average.", "The bands have a gap of 6.83 eV, against a gap of 5.69 eV in r²SCAN with spin–orbit coupling.", "Within 0.3 eV of their bottom, the conduction bands have minima at Γ (one valley).", "A null Seebeck coefficient at one doping is where the Fermi level would lie over 0.5 eV beyond the gap, which wasn't calculated."]}, "run_times": {"this_property": ["r²SCAN+SOC single point with band energies, 5 runs (26 atoms, 36 k-points): from 32 s (bands at 7 k-points) to 95 s (bands at 61 k-points) on 16 vCPUs (Intel Xeon), summing to 5.2 min.", "Gaussian-process model of a hybrid's correction to the bands, 3 runs: 1 to 2 s each on 4 vCPUs (AMD EPYC), summing to 5 s.", "HSE06+SOC single point with band energies, 3 runs (26 atoms, 18 k-points, light settings): from 60 s (bands at 9 k-points) to 2.1 min (bands at 12 k-points) on 32 vCPUs (Intel Xeon), summing to 4.7 min.", "BoltzTraP2, band interpolation and Boltzmann transport (26 atoms, 13 bands, 151 irreducible k-points): 5 s on 4 vCPUs (AMD EPYC).", "BoltzTraP2, band interpolation and search for valleys (26 atoms, 13 bands, 151 irreducible k-points): 3 s on 4 vCPUs (AMD EPYC).", "Together these used 3.9 vCPU-hours."]}}